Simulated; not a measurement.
{"material": "amorphous Ta₀.₉Al₀.₁O₂.₄ on monolayer WSe₂", "family": "amorphous insulators on monolayer channels", "design": {"channel": "WSe2", "host": "Ta", "guest": "Al", "share": 0.1, "nitrogen": 0}, "what": "one periodic stack of amorphous Ta₀.₉Al₀.₁O₂.₄ and monolayer WSe₂, with two interfaces", "formula": "Al3Ta31W12H8O86Se24", "method": "A stack is periodic, with one perfect trigonal prismatic sheet of 12 formula units between the two faces of a film of the insulator. The film was melted and quenched alone by the learned potential PET-MAD, with every mass set to 25 u, and four hydrogens on each face, which extra anions balance (two H₂O in an oxide). Restraints kept it within 21 Å, the anions apart, and each hydrogen on an anion near its face. That potential, with D3's dispersion, laid the sheet on the film and set the stack's height. Then r²SCAN+rVV10 relaxed its atoms for up to about eight steps at Γ, and r²SCAN at one other k-point lined up the sheet and the film's middle by the potentials at their atoms. The insulator's edges are medians over 6 cells of the glass alone, which PET-MAD quenched and r²SCAN relaxed. They are from PBE0 with 1/ε∞ of exact exchange, in one snapshot of PET-MAD's zero-point and 300 K vibrations. The sheet is cut from the 2H crystal, as r²SCAN+rVV10 relaxes that. Its edges are the free sheet's in HSE06, each moved as spin–orbit coupling moves r²SCAN's. The code is our DFT code, but for the crystal, the spin–orbit shifts and the glass's ε∞, which are VASP's.", "check_against_measurements": {"summary": "This method failed its check, against 20 barriers for holes by photoemission on MoS₂ and WS₂ of one or more layers. A change of insulator was 1.31 eV off (root mean square), where 0.5 was allowed and predicting no change gives 1.28. The values were 1.0 eV off, and the worst, one each of TiO₂ and ZnO, 2.5 eV. Three changes of channel on silica were 0.95 eV off, against 0.57. Six conduction edges by internal photoemission were from 0.4 eV too low to 1.4 eV too high. These figures are from before hydrogen was tethered to the anions in the melt. The channel's gap, which the barrier for electrons subtracts, is unchecked, as are the density, the permittivity and the bonds.", "properties": {}}, "caveats": ["The barriers rest on the dipoles of the film's faces, which the potential and the assumed amount of hydrogen set, and the standard errors leave that out. The potential feels no long-range field, and nothing keeps a film unpolarised. So a stack's barriers are for the film's middle, between faces whose own can differ by 2 eV. An insulator that is grown on a sheet may meet it quite differently, and its screening of the sheet's gap isn't included.", "A stack has a gap if r²SCAN gives it over 0.3 eV at its one k-point. The others are averaged in, and the mean is unsound if they are the majority.", "By our own rule, a cell is partly crystallised if its cations' strongest Bragg peak is over half a perfect crystal's. Glassy ones have 0.15 to 0.4 of it, and some lie between.", "The hybrid's gaps of these glasses can miss those of real films by about 2 eV either way. Silica's is 9.9 eV against a measured 8.9 (Afanas'ev and Stesmans, 2000).", "The quick quench leaves defects in some films, such as molecules of water, or silicon with under four anions."], "this_stack": {"electron_barrier_ev": 0.89, "hole_barrier_ev": 3.096, "r2scan_gap_at_one_k_point_ev": 2.252}, "mean_of_all_stacks": {"electron_barrier_ev": 0.254, "hole_barrier_ev": 3.731, "percent_with_a_gap": 100.0}, "partly_crystallised": false, "strongest_bragg_peak_of_the_cations": 0.25, "closest_pair_across_without_hydrogen": {"atoms": "Se–O", "angstrom": 3.09}, "hydrogens_on_no_anion": 0, "oxygens_with_two_or_more_hydrogens": 0, "quench_ps": 13.8, "structure_from_learned_potential": {"lattice_angstrom": [[11.424, 0.0, 0.0], [-5.712, 9.894, 0.0], [0.0, 0.0, 26.483]], "sites_fractional": [["W", 0.1414, 0.6559, 0.0694], ["Se", 0.8053, 0.3206, 0.0089], ["Se", 0.8084, 0.3225, 0.1334], ["W", 0.3082, 0.9893, 0.0697], ["Se", 0.9737, 0.6546, 0.0069], ["Se", 0.9758, 0.6566, 0.1323], ["W", 0.1419, 0.1557, 0.0692], ["Se", 0.8089, 0.8225, 0.0063], ["Se", 0.8084, 0.8224, 0.1318], ["W", 0.3078, 0.4883, 0.0689], ["Se", 0.9753, 0.1563, 0.0065], ["Se", 0.9754, 0.1551, 0.1323], ["W", 0.4735, 0.8217, 0.0691], ["Se", 0.1401, 0.4883, 0.0068], ["Se", 0.1422, 0.4893, 0.1322], ["W", 0.4746, 0.322, 0.0698], ["Se", 0.1419, 0.9891, 0.0064], ["Se", 0.1414, 0.9891, 0.1323], ["W", 0.6416, 0.6556, 0.0692], ["Se", 0.3089, 0.3221, 0.0062], ["Se", 0.3077, 0.3226, 0.1321], ["W", 0.8095, 0.9894, 0.0691], ["Se", 0.4752, 0.6557, 0.0063], ["Se", 0.4739, 0.6547, 0.1314], ["W", 0.6397, 0.1559, 0.0707], ["Se", 0.3077, 0.8227, 0.0065], ["Se", 0.3077, 0.8218, 0.1322], ["W", 0.8078, 0.489, 0.0705], ["Se", 0.4751, 0.1558, 0.007], ["Se", 0.4732, 0.1555, 0.1333], ["W", 0.9754, 0.8227, 0.0693], ["Se", 0.6421, 0.4885, 0.0071], ["Se", 0.6409, 0.4898, 0.1326], ["W", 0.9745, 0.3218, 0.0701], ["Se", 0.6416, 0.9899, 0.0072], ["Se", 0.6414, 0.9888, 0.1314], ["Ta", 0.9129, 0.407, 0.8377], ["O", 0.1746, 0.2914, 0.5648], ["Ta", 0.8889, 0.7041, 0.8107], ["O", 0.335, 0.4555, 0.7575], ["O", 0.3458, 0.9017, 0.7567], ["O", 0.8646, 0.7492, 0.8715], ["O", 0.973, 0.719, 0.3504], ["O", 0.5185, 0.1423, 0.5439], ["O", 0.8032, 0.2175, 0.5731], ["O", 0.8638, 0.7307, 0.6645], ["Al", 0.5654, 0.6022, 0.5156], ["O", 0.1178, 0.869, 0.4334], ["O", 0.3301, 0.5577, 0.8424], ["O", 0.5962, 0.2457, 0.4598], ["O", 0.5569, 0.7264, 0.7265], ["Ta", 0.1858, 0.452, 0.7957], ["O", 0.2629, 0.8281, 0.3536], ["Ta", 0.7199, 0.2319, 0.5121], ["O", 0.4282, 0.5117, 0.5573], ["O", 0.0762, 0.4391, 0.3843], ["O", 0.0999, 0.7345, 0.2656], ["Ta", 0.8356, 0.2597, 0.2952], ["Ta", 0.7942, 0.1411, 0.7745], ["O", 0.6197, 0.999, 0.7571], ["Ta", 0.3919, 0.5808, 0.705], ["O", 0.0795, 0.7509, 0.7984], ["O", 0.0488, 0.2013, 0.3783], ["Ta", 0.1592, 0.6108, 0.664], ["O", 0.5304, 0.8456, 0.3354], ["O", 0.9347, 0.1509, 0.6419], ["O", 0.6604, 0.1422, 0.265], ["O", 0.6927, 0.0619, 0.4976], ["Al", 0.4373, 0.6865, 0.3678], ["O", 0.2094, 0.2367, 0.6536], ["O", 0.7986, 0.4292, 0.5456], ["Al", 0.2515, 0.8724, 0.2907], ["O", 0.839, 0.6921, 0.2437], ["O", 0.5144, 0.2754, 0.2827], ["O", 0.2264, 0.0598, 0.7929], ["O", 0.6323, 0.992, 0.6547], ["O", 0.3625, 0.1178, 0.3952], ["O", 0.2828, 0.1738, 0.4889], ["O", 0.9674, 0.7215, 0.5799], ["Ta", 0.9218, 0.6292, 0.2907], ["O", 0.9213, 0.9193, 0.3637], ["O", 0.3704, 0.9471, 0.4654], ["O", 0.0432, 0.0267, 0.8764], ["O", 0.492, 0.3644, 0.3709], ["O", 0.7972, 0.0468, 0.2997], ["Ta", 0.8137, 0.779, 0.5947], ["O", 0.8531, 0.9486, 0.7063], ["O", 0.749, 0.6702, 0.7635], ["Ta", 0.942, 0.803, 0.4121], ["O", 0.9836, 0.3272, 0.7873], ["O", 0.0291, 0.3195, 0.2845], ["O", 0.2724, 0.0355, 0.2983], ["Ta", 0.046, 0.093, 0.6726], ["O", 0.2544, 0.2761, 0.3191], ["Ta", 0.3356, 0.396, 0.6104], ["O", 0.5433, 0.4991, 0.4635], ["O", 0.3107, 0.5415, 0.3345], ["O", 0.0932, 0.6347, 0.4426], ["O", 0.1775, 0.3904, 0.4667], ["Ta", 0.1128, 0.8558, 0.6316], ["Ta", 0.4112, 0.1268, 0.4624], ["O", 0.0678, 0.5167, 0.5283], ["O", 0.4608, 0.4949, 0.6654], ["O", 0.1015, 0.5314, 0.8386], ["O", 0.7591, 0.9882, 0.4176], ["O", 0.3558, 0.7128, 0.4192], ["Ta", 0.6175, 0.5313, 0.3988], ["O", 0.8721, 0.8622, 0.4642], ["O", 0.4298, 0.0349, 0.6734], ["O", 0.1356, 0.9686, 0.6941], ["Ta", 0.0579, 0.0704, 0.8062], ["O", 0.6046, 0.7666, 0.4937], ["O", 0.8428, 0.5139, 0.8188], ["O", 0.8089, 0.9213, 0.5591], ["O", 0.1642, 0.2799, 0.8309], ["O", 0.7121, 0.6413, 0.5505], ["O", 0.8165, 0.2284, 0.7108], ["O", 0.6688, 0.7511, 0.6366], ["O", 0.9777, 0.1131, 0.4919], ["O", 0.6397, 0.2329, 0.6359], ["O", 0.3691, 0.7458, 0.6795], ["O", 0.4058, 0.9062, 0.2605], ["Ta", 0.875, 0.0558, 0.365], ["O", 0.725, 0.5345, 0.3279], ["Ta", 0.7727, 0.1657, 0.6425], ["Ta", 0.7606, 0.9326, 0.491], ["O", 0.8768, 0.0573, 0.807], ["O", 0.9807, 0.8926, 0.7803], ["Ta", 0.251, 0.7975, 0.4212], ["O", 0.0124, 0.9502, 0.6154], ["O", 0.8188, 0.2297, 0.3608], ["O", 0.8741, 0.3285, 0.4665], ["O", 0.9822, 0.4797, 0.6377], ["O", 0.2529, 0.5091, 0.6433], ["O", 0.1263, 0.751, 0.6937], ["O", 0.6112, 0.8326, 0.2339], ["O", 0.4251, 0.2877, 0.6039], ["Ta", 0.1807, 0.9005, 0.757], ["Ta", 0.4628, 0.1492, 0.6105], ["Ta", 0.5789, 0.944, 0.2775], ["O", 0.2696, 0.9876, 0.6015], ["O", 0.9095, 0.3802, 0.9083], ["Ta", 0.4807, 0.9252, 0.7058], ["Ta", 0.1527, 0.2335, 0.4999], ["O", 0.7513, 0.229, 0.8245], ["O", 0.1694, 0.7123, 0.6057], ["Ta", 0.0539, 0.4564, 0.4548], ["Ta", 0.1555, 0.3697, 0.3375], ["Ta", 0.744, 0.7674, 0.7045], ["O", 0.8016, 0.6216, 0.4229], ["O", 0.0747, 0.1577, 0.74], ["O", 0.1922, 0.555, 0.7339], ["O", 0.8712, 0.4394, 0.2826], ["Ta", 0.3678, 0.205, 0.3302], ["O", 0.5706, 0.6547, 0.3778], ["Ta", 0.9625, 0.5467, 0.573], ["H", 0.5348, 0.2169, 0.2627], ["H", 0.6521, 0.8603, 0.2009], ["H", 0.6609, 0.4535, 0.3097], ["H", 0.7523, 0.6809, 0.2528], ["H", 0.3067, 0.6035, 0.8675], ["H", 0.9893, 0.4314, 0.9287], ["H", 0.2377, 0.3019, 0.8539], ["H", 0.9805, 0.9322, 0.8855]]}, "structure_after_r2scan": {"lattice_angstrom": [[11.424, 0.0, 0.0], [-5.712, 9.894, 0.0], [0.0, 0.0, 26.483]], "sites_fractional": [["W", 0.0977, 0.646, 0.0787], ["Se", 0.763, 0.3122, 0.0167], ["Se", 0.7646, 0.3132, 0.1427], ["W", 0.2647, 0.9797, 0.0791], ["Se", 0.9311, 0.6456, 0.0154], ["Se", 0.9327, 0.6466, 0.1418], ["W", 0.0977, 0.146, 0.0792], ["Se", 0.7649, 0.8132, 0.0159], ["Se", 0.7665, 0.8131, 0.1407], ["W", 0.2654, 0.4795, 0.0789], ["Se", 0.9314, 0.1465, 0.0158], ["Se", 0.9311, 0.1462, 0.1425], ["W", 0.4308, 0.8119, 0.079], ["Se", 0.0981, 0.4789, 0.0163], ["Se", 0.0984, 0.4797, 0.142], ["W", 0.4314, 0.313, 0.0795], ["Se", 0.0988, 0.9802, 0.0157], ["Se", 0.098, 0.9792, 0.1423], ["W", 0.5975, 0.6455, 0.0789], ["Se", 0.265, 0.3123, 0.0161], ["Se", 0.2643, 0.3129, 0.1424], ["W", 0.7651, 0.9806, 0.0788], ["Se", 0.4317, 0.6461, 0.0157], ["Se", 0.4306, 0.6451, 0.142], ["W", 0.597, 0.1466, 0.0795], ["Se", 0.2647, 0.8132, 0.0158], ["Se", 0.2639, 0.8121, 0.1417], ["W", 0.7649, 0.4803, 0.0793], ["Se", 0.4313, 0.1468, 0.0162], ["Se", 0.4306, 0.1461, 0.1427], ["W", 0.9329, 0.813, 0.0786], ["Se", 0.5978, 0.4788, 0.0161], ["Se", 0.5981, 0.4802, 0.1426], ["W", 0.9306, 0.3121, 0.0793], ["Se", 0.5978, 0.9802, 0.0161], ["Se", 0.5972, 0.98, 0.1415], ["Ta", 0.9285, 0.4113, 0.8409], ["O", 0.218, 0.2895, 0.5563], ["Ta", 0.9085, 0.7086, 0.8076], ["O", 0.3549, 0.4635, 0.7567], ["O", 0.3667, 0.8963, 0.7558], ["O", 0.8874, 0.7558, 0.8682], ["O", 0.9659, 0.6984, 0.3484], ["O", 0.5587, 0.146, 0.5536], ["O", 0.8241, 0.2256, 0.5735], ["O", 0.8715, 0.7243, 0.6621], ["Al", 0.5845, 0.6095, 0.5138], ["O", 0.1213, 0.8792, 0.4207], ["O", 0.3512, 0.5715, 0.8387], ["O", 0.5971, 0.2383, 0.4624], ["O", 0.5722, 0.7414, 0.7228], ["Ta", 0.2028, 0.4576, 0.795], ["O", 0.2536, 0.8183, 0.3451], ["Ta", 0.7322, 0.2351, 0.5142], ["O", 0.4541, 0.5255, 0.5583], ["O", 0.0775, 0.4378, 0.3807], ["O", 0.0883, 0.7343, 0.2595], ["Ta", 0.8329, 0.2565, 0.2909], ["Ta", 0.8184, 0.146, 0.7758], ["O", 0.6432, 0.0034, 0.758], ["Ta", 0.4085, 0.5846, 0.7032], ["O", 0.0993, 0.7517, 0.7961], ["O", 0.0512, 0.1997, 0.3734], ["Ta", 0.178, 0.6121, 0.6613], ["O", 0.5295, 0.8508, 0.3338], ["O", 0.9568, 0.1549, 0.6402], ["O", 0.6523, 0.1397, 0.2651], ["O", 0.7156, 0.0707, 0.4965], ["Al", 0.4309, 0.6878, 0.3625], ["O", 0.2283, 0.2396, 0.6493], ["O", 0.8129, 0.4329, 0.5451], ["Al", 0.2443, 0.8696, 0.2831], ["O", 0.8239, 0.698, 0.2483], ["O", 0.5111, 0.2865, 0.2727], ["O", 0.2519, 0.063, 0.7898], ["O", 0.6573, 0.9984, 0.6548], ["O", 0.3958, 0.0926, 0.3724], ["O", 0.2889, 0.1817, 0.4642], ["O", 0.9876, 0.7274, 0.5781], ["Ta", 0.9145, 0.6251, 0.2865], ["O", 0.9154, 0.9138, 0.356], ["O", 0.3671, 0.9603, 0.4578], ["O", 0.0706, 0.0298, 0.8736], ["O", 0.4784, 0.3344, 0.377], ["O", 0.7974, 0.0467, 0.2944], ["Ta", 0.8329, 0.7828, 0.5924], ["O", 0.8744, 0.9489, 0.7037], ["O", 0.765, 0.6777, 0.762], ["Ta", 0.9393, 0.8034, 0.4046], ["O", 0.0043, 0.3299, 0.7904], ["O", 0.0283, 0.3186, 0.2799], ["O", 0.2634, 0.0339, 0.2888], ["Ta", 0.067, 0.0953, 0.6703], ["O", 0.2622, 0.283, 0.3157], ["Ta", 0.3611, 0.3995, 0.6085], ["O", 0.5442, 0.4986, 0.4623], ["O", 0.3042, 0.5469, 0.3276], ["O", 0.093, 0.6431, 0.437], ["O", 0.1858, 0.4013, 0.4635], ["Ta", 0.1394, 0.8622, 0.6296], ["Ta", 0.4197, 0.138, 0.4403], ["O", 0.0832, 0.53, 0.5239], ["O", 0.4829, 0.5021, 0.6651], ["O", 0.1176, 0.5316, 0.8405], ["O", 0.7676, 0.9898, 0.4144], ["O", 0.3521, 0.7157, 0.4147], ["Ta", 0.6059, 0.5205, 0.3958], ["O", 0.8924, 0.8751, 0.4592], ["O", 0.4551, 0.0344, 0.6752], ["O", 0.1591, 0.9717, 0.6921], ["Ta", 0.085, 0.0755, 0.8039], ["O", 0.6252, 0.774, 0.4916], ["O", 0.8641, 0.5192, 0.8167], ["O", 0.8332, 0.928, 0.556], ["O", 0.1938, 0.2862, 0.8272], ["O", 0.7339, 0.6472, 0.5468], ["O", 0.846, 0.2321, 0.7119], ["O", 0.6879, 0.7604, 0.6327], ["O", 0.9908, 0.1241, 0.489], ["O", 0.6679, 0.2443, 0.6434], ["O", 0.3837, 0.746, 0.6761], ["O", 0.3988, 0.8971, 0.2551], ["Ta", 0.8759, 0.0576, 0.36], ["O", 0.7091, 0.5244, 0.3265], ["Ta", 0.7964, 0.173, 0.6434], ["Ta", 0.7807, 0.9413, 0.4891], ["O", 0.9037, 0.0615, 0.8059], ["O", 0.0061, 0.8975, 0.7772], ["Ta", 0.2495, 0.8041, 0.4135], ["O", 0.0307, 0.9496, 0.6147], ["O", 0.8212, 0.2275, 0.3568], ["O", 0.884, 0.3386, 0.4645], ["O", 0.0005, 0.4814, 0.635], ["O", 0.2712, 0.5079, 0.6415], ["O", 0.1465, 0.7536, 0.6913], ["O", 0.6058, 0.8219, 0.2348], ["O", 0.4573, 0.2992, 0.606], ["Ta", 0.2033, 0.9011, 0.755], ["Ta", 0.4928, 0.1579, 0.6157], ["Ta", 0.5721, 0.9407, 0.2735], ["O", 0.2968, 0.9961, 0.6023], ["O", 0.9115, 0.3935, 0.9117], ["Ta", 0.5056, 0.9218, 0.7066], ["Ta", 0.1684, 0.2416, 0.4909], ["O", 0.7721, 0.232, 0.8255], ["O", 0.1879, 0.715, 0.6035], ["Ta", 0.0609, 0.4661, 0.451], ["Ta", 0.1556, 0.372, 0.3322], ["Ta", 0.7592, 0.7697, 0.7016], ["O", 0.789, 0.6274, 0.4183], ["O", 0.0971, 0.1608, 0.7371], ["O", 0.2069, 0.5553, 0.7319], ["O", 0.8638, 0.4352, 0.2793], ["Ta", 0.3697, 0.2022, 0.32], ["O", 0.5491, 0.6348, 0.3733], ["Ta", 0.9785, 0.5522, 0.5712], ["H", 0.5506, 0.2366, 0.2571], ["H", 0.6922, 0.8421, 0.2206], ["H", 0.6478, 0.4495, 0.305], ["H", 0.7375, 0.6797, 0.2618], ["H", 0.329, 0.6125, 0.866], ["H", 0.9847, 0.4401, 0.9356], ["H", 0.2821, 0.3144, 0.842], ["H", 0.0054, 0.9369, 0.8836]]}, "definitions": "The barrier for holes is the channel's valence edge less the insulator's, and that for electrons is the insulator's conduction edge less the channel's. By our own rule, the glass's valence edge passes over one filled level for every 20 anions, which in oxides usually puts it 0.2 to 0.7 eV under the highest, and with nitrogen can put it further. Its conduction edge passes over up to as many empty levels that are spread over fewer than ten atoms.", "run_times": ["r²SCAN and HSE06 on the channel in our DFT code, 2 runs (3 to 12 atoms): 24 to 45 s each on 16 vCPUs (AMD EPYC, Intel Xeon).", "melt, quench and vibrations of the glass with PET-MAD, 6 runs (102 atoms): 797 to 1,451 s each on 4 vCPUs (AMD EPYC, Intel Xeon).", "r²SCAN relaxation of the glass in our DFT code, 6 runs (102 atoms): 92 to 294 s each on 16 vCPUs (AMD EPYC).", "levels of the glass in our DFT code, once with HSE06 and twice with dielectric-dependent PBE0, 6 runs (102 atoms): 207 to 438 s each on 16 vCPUs (AMD EPYC, Intel Xeon).", "melt and quench of the film with PET-MAD, 16 runs (128 atoms): 969 to 3,145 s each on 4 vCPUs (AMD EPYC, Intel Xeon).", "relaxation of the sheet on the film with PET-MAD and D3, 16 runs (164 atoms): 273 to 1,157 s each on 4 vCPUs (AMD EPYC, Intel Xeon).", "r²SCAN+rVV10 relaxation of the stack in our DFT code, 16 runs (164 atoms): 77 to 345 s each on 16 vCPUs (AMD EPYC, Intel Xeon)."]}